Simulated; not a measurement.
{"formula": "Sc3Ir2Au", "space_group": "P4/mmm", "property": "Mössbauer parameters", "of": {"nucleus": "193Ir"}, "method": {"name": "r²SCAN", "program": "dft", "known_error": "These runs use's own PAW data, which differ from the ground state's."}, "notes": ["Spin–orbit coupling is left out, which can move the gradients at and beside Ir and Au. In our tests it moved some heavy elements' by next to nothing, and Bi's in Bi₂Se₃ by over half."], "structure": {"cell": {"a": 3.176, "c": 10.417}, "sites": [["Sc", "1a", 0, 0, 0], ["Sc", "2g", 0, 0, 0.3175], ["Ir", "2h", 0.5, 0.5, 0.1612], ["Au", "1d", 0.5, 0.5, 0.5]], "relaxed_in": "r²SCAN", "starting_structure": "a calculated one from the Alexandria database"}, "values": {"sites": {"Ir": {"isomer_shift_mm_per_s": 1.29, "quadrupole_splitting_mm_per_s": 0.74, "Vzz_1e21_V_per_m2": 4.78, "asymmetry": 0, "Vzz_axis": "along c"}}}, "ground_state": {"method": "r²SCAN", "program": "dft", "energy_above_hull_meV_per_atom": 4, "magnetic_order": "none"}, "notes_on_the_results": {"notes": ["The parameters are for atoms at rest. Velocities are for the γ ray of 73 keV. The splitting has the sign of eQVzz, for the ground level's tabulated quadrupole moment Q of +751 mb (Stone, IAEA, INDC(NDS)-0833, 2021).", "By Löwdin's projections in the DFT code, Ir's d orbitals hold 8.12 electrons, and dxy + dx²−y² − (dxz + dyz)/2 − dz² is −0.09, with z along the axis of Vzz. These counts move charge from anions to cations, so they compare only between sites with like neighbours, and to about 0.03 electron. A positive imbalance makes Vzz more positive, but uneven p orbitals, which aren't counted, often outweigh it.", "The isomer shift is against Ir metal, from the density at the nucleus by a straight line that is fitted to the measured shifts of 7 sites. So few sites make the known error itself unsure, and five of them are complex ions, which we calculated in salts of our own choice."]}, "run_times": {"this_property": ["r²SCAN single point with electric field gradients (6 atoms, 3,888 k-points): 2.1 min on 4 vCPUs (Intel Xeon).", "r²SCAN single point with electric field gradients on a coarser k-mesh as a check (6 atoms, 1,734 k-points): 36 s on 4 vCPUs (Intel Xeon).", "r²SCAN single point (6 atoms, 864 k-points): 18 s on 4 vCPUs (AMD EPYC).", "Together these used 12 vCPU-minutes."]}}